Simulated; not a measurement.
{"formula": "Li5RuO6", "space_group": "C2/m", "property": "orbital make-up of the electronic states", "method": {"name": "r²SCAN, with Löwdin's projections of the states", "program": "our DFT code", "known_error": "In our tests on 61 crystals, our DFT code and VASP agreed within 0.05 eV on a centre and 1 point on a share nine times in ten, but another choice of orbitals often changes a share by 10 to 60% of itself, and typically moves a centre by 0.1 eV, or by 0.3 for an early metal's d and 0.7 for a metal's p."}, "notes": ["Our DFT code projects the states on free atoms' orbitals, made orthogonal by Löwdin's method, and our own script averages over energy, so counts and shares are approximate.", "A shell's centre is the mean energy of the middle 80% of its filled states, over all its element's atoms, and its marks are the means around their 10% and 90% points. Its count includes its share of the bonds, so a formally empty shell has one too.", "What a shell has below the lowest energy that is counted, as in the 2s bands of N, O and F, is left out, so its count can be short.", "Energies are from the Fermi level, and states are counted down to −12 eV. A shell may have gaps between its marks, so its centre is a mean and needn't be a level. Weight in a distant band can pull a mark far out, and the centre too.", "Densities of states are of both spins, and are converged to about 5%, except beside narrow peaks and in dips. Those at the Fermi level are averaged over about 0.1 eV, so beside a steep edge they take in its tail.", "The rest of the states lies in shells that aren't named, such as most elements' outer s, or in no orbital, as between the atoms. Most metals' empty p shells aren't projected on, so their neighbours' counts and shares take in part of that weight.", "The remaining notes are on the crystal's structure and ground state.", "Without a U, r²SCAN can turn an insulating oxide or halide with moments into a metal.", "r²SCAN can give a metal moments that are too large, or that the real one lacks, and can choose the wrong order."], "caution": "The crystal's structure or ground state is in some doubt; see the notes after the results.", "values": {"filled_shells": {"Ru 4d": {"electrons_per_atom": 5.3, "centre_eV": -5.68, "lower_mark_eV": -6.4, "upper_mark_eV": -2.1}, "O 2p": {"electrons_per_atom": 5.0, "centre_eV": -2.75, "lower_mark_eV": -5.8, "upper_mark_eV": -1.1}}, "states_at_the_fermi_level_per_eV_per_atom": 0.31, "mean_states_per_eV_per_atom_in_ranges_from_the_fermi_level": {"−1.5 to 0 eV": 0.41, "−0.3 to 0 eV": 0.26, "0 to 0.3 eV": 0.36, "0 to 1.5 eV": 0.28}, "shares_at_the_fermi_level_percent": {"O 2p": 58, "Ru 4d": 38, "the rest": 5}, "states_at_the_fermi_level_per_eV_per_atom_of_its_element": {"Ru 4d": 1.41, "O 2p": 0.36}}, "structure": {"cell": {"a": 4.99, "b": 8.645, "c": 4.954, "beta": 109.77}, "sites": [["Li", "2a", 0, 0, 0], ["Li", "4g", 0, 0.3221, 0], ["Li", "4h", 0, 0.1681, 0.5], ["Ru", "2d", 0, 0.5, 0.5], ["O", "4i", 0.2708, 0, 0.7302], ["O", "8j", 0.2335, 0.345, 0.7359]], "relaxed_in": "r²SCAN", "starting_structure": "a calculated one from the Open Quantum Materials Database"}, "ground_state": {"method": "r²SCAN", "program": "our DFT code", "energy_above_hull_meV_per_atom": 11, "magnetic_order": "ferromagnetic"}, "notes_on_the_results": {"notes": ["Within 1.5 eV of the Fermi level the density of states, per eV and atom and averaged over about 0.1 eV, is highest (0.98) at −1.10 eV. It stays above half of that from −2.63 to −0.93 eV, which reaches beyond those 1.5 eV. Within 1.5 eV of the Fermi level it is lowest (0.000) at the upper end of that range.", "The remaining notes are on the crystal's structure and ground state.", "The ground state leaves out spin–orbit coupling, which is strong on Ru, and can change or remove the moments, and with them the order and any gap."]}, "run_times": {"this_property": ["Our DFT code, r²SCAN single point with density of states (12 atoms, 648 k-points, 3,584-point k-mesh for the density of states, spin-polarised): 31 s on 16 vCPUs (AMD EPYC)."]}}